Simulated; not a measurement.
{"formula": "Y3HfAs4", "space_group": "Cmmm", "property": "orbital make-up of the electronic states", "method": {"name": "r²SCAN, with Löwdin's projections of the states", "program": "our DFT code", "known_error": "In our tests on 61 crystals, our DFT code and VASP agreed within 0.05 eV on a centre and 1 point on a share nine times in ten, but another choice of orbitals often changes a share by 10 to 60% of itself, and typically moves a centre by 0.1 eV, or by 0.3 for an early metal's d and 0.7 for a metal's p."}, "notes": ["Our DFT code projects the states on free atoms' orbitals, made orthogonal by Löwdin's method, and our own script averages over energy, so counts and shares are approximate.", "A shell's centre is the mean energy of the middle 80% of its filled states, over all its element's atoms, and its marks are the means around their 10% and 90% points. Its count includes its share of the bonds, so a formally empty shell has one too.", "Energies are from the Fermi level, and states are counted down to −17 eV. A shell may have gaps between its marks, so its centre is a mean and needn't be a level. Weight in a distant band can pull a mark far out, and the centre too.", "Densities of states are of both spins, and are converged to about 5%, except beside narrow peaks and in dips. Those at the Fermi level are averaged over about 0.1 eV, so beside a steep edge they take in its tail.", "The rest of the states lies in shells that aren't named, such as most elements' outer s, or in no orbital, as between the atoms. Most metals' empty p shells aren't projected on, so their neighbours' counts and shares take in part of that weight.", "The d shell of Y is wide enough to take in part of the neighbours' states, so its weight in the filled states and at the Fermi level can be too high.", "These states are calculated without spin–orbit coupling, which would split Hf 5d."], "structure": {"cell": {"a": 8.079, "b": 11.387, "c": 4.027}, "sites": [["Y", "2a", 0, 0, 0], ["Y", "4f", 0.25, 0.25, 0.5], ["Hf", "2b", 0.5, 0, 0], ["As", "4h", 0.2631, 0, 0.5], ["As", "4i", 0, 0.257, 0]], "relaxed_in": "r²SCAN", "starting_structure": "a calculated one from the Alexandria database"}, "values": {"filled_shells": {"Y 4d": {"electrons_per_atom": 2.0, "centre_eV": null, "lower_mark_eV": null, "upper_mark_eV": -1.3}, "Hf 5d": {"electrons_per_atom": 2.8, "centre_eV": null, "lower_mark_eV": null, "upper_mark_eV": -1.1}, "As 4s": {"electrons_per_atom": 1.5, "centre_eV": -11.29, "lower_mark_eV": -11.9, "upper_mark_eV": -10.4}, "As 4p": {"electrons_per_atom": 3.9, "centre_eV": -3.24, "lower_mark_eV": -4.8, "upper_mark_eV": -1.9}}, "states_at_the_fermi_level_per_eV_per_atom": 0.21, "mean_states_per_eV_per_atom_in_ranges_from_the_fermi_level": {"−1.5 to 0 eV": 0.13, "−0.3 to 0 eV": 0.18, "0 to 0.3 eV": 0.29, "0 to 1.5 eV": 0.42}, "shares_at_the_fermi_level_percent": {"Y 4d": 46, "Hf 5d": 31, "As 4p": 18, "As 4s": 1, "the rest": 5}, "states_at_the_fermi_level_per_eV_per_atom_of_its_element": {"Y 4d": 0.26, "Hf 5d": 0.52, "As 4s": 0.003, "As 4p": 0.075}}, "ground_state": {"method": "r²SCAN", "program": "our DFT code", "energy_above_hull_meV_per_atom": 12, "magnetic_order": "none"}, "notes_on_the_results": {"notes": ["Part of Y 4d lies far down, among the s bands, which pull its lower mark down to −9.8 eV, and can pull its centre too, which comes out at −3.55 eV, so neither is given as a value.", "Part of Hf 5d lies far down, among the s bands, which pull its lower mark down to −8.7 eV, and can pull its centre too, which comes out at −3.47 eV, so neither is given as a value.", "Within 1.5 eV of the Fermi level the density of states, per eV and atom and averaged over about 0.1 eV, is highest (0.57) at the upper end of that range. Within 1.5 eV of the Fermi level it is lowest (0.085) at −0.95 eV."]}, "run_times": {"this_property": ["Our DFT code, r²SCAN single point with density of states (8 atoms, 324 k-points, 1,600-point k-mesh for the density of states): 25 s on 16 vCPUs (AMD EPYC)."]}}